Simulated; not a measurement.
{"formula": "C3H13Cl2N3OPt", "space_group": "P-1", "property": "effective masses", "method": {"name": "r²SCAN+rVV10 without spin–orbit coupling or phonons, as the bare bands' conductivity masses, averaged over each edge's carriers at 300 K", "program": "The DFT code and BoltzTraP2 26.3.1", "known_error": "We have no test on crystals of molecules or on the edges of a gap that may lie between d levels, whose masses depend strongly on the functional, and whose real carriers often hop as small polarons."}, "notes": ["A carrier's mass is the harmonic mean over directions.", "The distance to the next band is the least at one k-point, among the states within 0.1 eV of the edge.", "Spin–orbit coupling on its heavy atoms can change the masses markedly.", "Values are capped at 50 mₑ. A heavier mass is only rough, and the interpolation's noise can make it far too light.", "Coordinates of k are in the reciprocal axes of the conventional cell.", "The remaining notes are on the crystal's structure and ground state.", "In a crystal of molecules, the gap in r²SCAN+rVV10 was typically 35 to 45% narrower than by G₀W₀ in our tests."], "structure": {"cell": {"a": 6.196, "b": 6.629, "c": 11.42, "alpha": 105.38, "beta": 96, "gamma": 97.48}, "sites": [["N", "2i", 0.0437, 0.2497, 0.4969], ["N", "2i", 0.2467, 0.7001, 0.8978], ["N", "2i", 0.4372, 0.8546, 0.1582], ["H", "2i", 0.0627, 0.178, 0.3135], ["H", "2i", 0.1014, 0.8391, 0.3617], ["H", "2i", -0.0021, 0.5674, 0.3305], ["H", "2i", 0.1428, 0.7939, 0.9398], ["H", "2i", 0.1751, 0.5462, 0.8848], ["H", "2i", 0.2442, 0.6789, 0.4355], ["H", "2i", 0.2579, 0.7267, 0.814], ["H", "2i", 0.3123, 0.1361, 0.5707], ["H", "2i", 0.3105, 0.9361, 0.15], ["H", "2i", 0.352, 0.4142, 0.5894], ["H", "2i", 0.3548, 0.2348, 0.4428], ["H", "2i", 0.3831, 0.725, 0.1864], ["H", "2i", 0.4411, 0.0456, 0.7768], ["Pt", "2i", 0.4464, 0.2486, 0.0048], ["C", "2i", 0.0526, 0.7948, 0.6192], ["C", "2i", 0.0831, 0.7069, 0.4022], ["C", "2i", 0.2794, 0.259, 0.5266], ["O", "2i", 0.2518, 0.8029, 0.6514], ["Cl", "2i", 0.0981, 0.1922, 0.8921], ["Cl", "2i", 0.3171, 0.3678, 0.1904]], "relaxed_in": "r²SCAN+rVV10", "starting_structure": "a measured one from the Crystallography Open Database"}, "values": {"electron_mass_mₑ": 2.8, "electron_masses_by_direction_mₑ": {"at 2° from a": 1.1, "at 2° from the normal to the ac plane": 10, "at 6° from c": 18}, "electron_density_of_states_mass_mₑ": 4.6, "effective_density_of_conduction_states_at_300_K_per_cm3": 2.4e+20, "conduction_bottom_at": "near k = (0.5, −0.43, 0.33)", "distance_to_the_next_conduction_band_eV": 0.0, "hole_mass_mₑ": 1.2, "hole_masses_by_direction_mₑ": {"along b": 0.4, "at 7° from a": "over 50", "normal to the ab plane": "over 50"}, "hole_density_of_states_mass_mₑ": 5.7, "effective_density_of_valence_states_at_300_K_per_cm3": 3.4e+20, "valence_top_at": "zone-boundary point k = (0.5, 0, −0.5)", "distance_to_the_next_valence_band_eV": 0.87}, "ground_state": {"method": "r²SCAN+rVV10", "program": "dft", "energy_above_hull_meV_per_atom": 129, "magnetic_order": "none"}, "notes_on_the_results": {"notes": ["Holes, whose edge lies at the zone-boundary point k = (0.5, 0, −0.5): 0.40 mₑ along b, 220 at 7° from a and 3900 normal to the ab plane, with a harmonic mean of 1.19. Their density-of-states mass, with all bands and valleys, is 5.66 mₑ. At the edge's own wavevector, the next band lies 1.00 eV lower. Among the states within 0.1 eV of the edge, that vertical distance falls to about 0.87 eV."]}, "run_times": {"this_property": ["r²SCAN+rVV10 single point with band energies, 6 runs (46 atoms, 24 k-points): from 8 s (bands at 1 k-point) to 55 s (bands at 320 k-points) on 16 vCPUs, summing to 3.2 min.", "BoltzTraP2, band interpolation and Boltzmann transport (46 atoms, 3 bands, 582 irreducible k-points): 5 s on 4 vCPUs (Intel Xeon).", "Together these used 52 vCPU-minutes."]}}